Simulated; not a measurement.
{"formula": "HfS2", "space_group": "P-3m1", "property": "point defect", "of": {"defect": "Nb on Hf's site"}, "method": {"name": "r²SCAN+rVV10 supercell at one k-point, searched from several starting structures in PBEsol, relaxed in VASP, given its energies by single points in our DFT code, corrected for its size, and set against HSE06's band edges, with VASP's changes of energy in a larger supercell of 108 atoms", "program": "VASP 6.6.1 for the supercells' structures, with our DFT code for their energies, our DFT code for the band edges and the permittivity, and pydefect 0.10.1 for the correction", "known_error": "Twenty donors' levels were 0.15 eV from measured ones on average, but the seven deeper than 0.1 eV were 0.4 off and the worst 1.4; formation energies were 0.5 eV off for Schottky and Frenkel pairs, nearly all in halides, and a like calculation of neutral oxygen vacancies was 0.8 eV off; those tests had no larger supercell. All those tests but the oxygen vacancies' had VASP's energies for the supercells, and not our DFT code's. The cells weren't relaxed again in our DFT code, which would usually change the energies only slightly. A capture's relaxation and emission peak are more sensitive to that."}, "notes": ["Charges from +1 to −1 were calculated, in a supercell of 54 atoms whose images lie 10.9 Å apart. There, at one mean-value k-point, away from Γ, VASP relaxed nine defect structures with PBEsol, and then, with r²SCAN+rVV10, the best at each charge that the defect held. A relaxation stops, often at its first step in the second functional, once it is predicted to gain under 4 meV more in the first or 8 meV in the second, and that gain is counted. One that runs out of steps may have up to 50 meV left. The size correction (after Kumagai and Oba) uses a static permittivity of 5 to 36 by axis.", "Where Nb has a partly filled d or f shell, its levels are less sure, since r²SCAN misplaces such a shell.", "Each charge's spin was chosen in PBEsol, at a k-point that splits degenerate levels, so a higher one may be the true one. Only the nearest neighbours are listed, so longer bonds may be left out.", "The remaining notes are on the crystal's structure and ground state.", "The gap in r²SCAN+rVV10 is typically 20 to 30% too narrow, by our tests."], "caution": "The crystal's structure or ground state is in some doubt; see the notes after the results.", "structure": {"cell": {"a": 3.63, "c": 5.88}, "sites": [["Hf", "1a", 0, 0, 0], ["S", "2d", "1/3", "2/3", 0.2445]], "relaxed_in": "r²SCAN+rVV10", "starting_structure": "a calculated one from the Materials Project"}, "values": {"host_band_gap_eV": 1.86, "stable_charges": [1, 0, -1], "transition_levels": [{"charges": "+1/0", "above_valence_band_eV": 1.08, "below_conduction_band_eV": 0.78}, {"charges": "0/-1", "above_valence_band_eV": 1.41, "below_conduction_band_eV": 0.45}], "formation_energy_with_fermi_level_at_valence_band_top_eV": {"+1": -0.43, "0": 0.65, "-1": 2.06}, "formation_energy_with_fermi_level_in_mid_gap_eV": 0.5, "growth_for_these_energies": {"favours_the_defect": "most", "chemical_potentials_from_elements_at_0_K_eV": {"Nb": -3.15, "Hf": -4.89}, "in_equilibrium_with": ["solid NbS₂ from the Materials Project"]}, "unpaired_electrons": {"+1": 0, "0": 1, "-1": 2}, "capture_of_a_carrier": {"charge_before": 0, "captures": "hole", "zero_phonon_line_eV": 1.08, "relaxation_energy_eV": 0.32, "mean_phonon_energy_meV": 34, "huang_rhys_factor": null, "classical_barrier_to_nonradiative_capture_eV": null, "emission_peak_if_radiative_eV": 0.76, "emission_width_at_300_K_eV": 0.32}}, "ground_state": {"method": "r²SCAN+rVV10", "program": "our DFT code", "energy_above_hull_meV_per_atom": 0, "magnetic_order": "none"}, "notes_on_the_results": {"notes": ["Aligned by the mean electrostatic potential, HSE06's valence-band top lies 0.30 eV below r²SCAN+rVV10's, and its conduction-band bottom 0.20 eV above r²SCAN+rVV10's, whose gap is 1.35 eV with the supercell's settings. These values leave out spin–orbit coupling, which hardly changes the ground state's gap. Unless it is said below, a deep level stays put while those edges move, so its depth changes by that edge's shift.", "The formation energies and levels are from single points in our DFT code with r²SCAN+rVV10, at the same k-point, on the structures that VASP relaxed: the perfect cell's and the defect's at charges of +1, 0 and −1. The elements' energies are our DFT code's too, as the chemical potentials are. The structures, the spins, the orbitals that decide which states count, the changes in the larger supercell and the relaxation that follows a capture are VASP's. So are r²SCAN's own gap and band edges above.", "With r²SCAN+rVV10, VASP also relaxed the states that are stable or nearly so in a larger supercell, of 108 atoms whose images lie 13.9 Å apart, and corrected them likewise. That changed their energies by −0.06 eV at +1, +0.04 eV at 0 and −0.01 eV at −1. The results include those changes, while the structures, the relaxation that follows a capture and any other state's energy are the first cell's. Counting from the valence-band top, the first cell alone gave (+1/0) at 0.98 eV; (0/−1) at 1.46 eV.", "At a charge of +1, it has 6 S at 2.47 to 2.50 Å, where Hf had 6 S at 2.54 Å. At a charge of 0, with one unpaired electron and 80% of the atoms' spin on one Nb, it has 6 S at 2.49 to 2.54 Å, where Hf had 6 S at 2.54 Å. At a charge of −1, with two unpaired electrons and 77% of the atoms' spin on one Nb, it has 6 S at 2.54 to 2.58 Å, where Hf had 6 S at 2.54 Å.", "At a charge of 0 the defect can capture a hole from the valence-band top, which frees 1.08 eV. The atoms then move, by 1.7 amu^½ Å in mass-weighted distance, and give 0.32 eV to phonons, so the emission peaks at 0.76 eV. Of that relaxation, 0.19 eV is the correction for the cell's size, mostly for the ions' polarisation beyond it. The motion and its forces are only those within the cell. By the forces that set off that motion, the phonons' mean energy is 34 meV. That makes the band 0.25 eV wide at half its height in the cold, and 0.32 eV at 300 K. The classical barrier to capture and the Huang–Rhys factor are too sensitive to the small forces that were left on the initial structure to be given. Any error in HSE06's gap passes into these energies. Stiff modes rule the phonons' mean energy, so a Huang–Rhys factor made from it would be a lower bound. In our tests in GaN, this method's emission peaks were 0.15 to 0.9 eV too low.", "With the Fermi level less than 0.43 eV above the valence-band top its energy is below zero, so it would form until it had pushed the Fermi level back.", "The remaining notes are on the crystal's structure and ground state.", "Only estimates put some other structures of this formula higher, so one may still be lower. They rest on stored DFT results in our DFT code's r²SCAN, shifted by a fit to the scale of our DFT code's r²SCAN+rVV10. Only the shift depends on structures that a learned potential relaxed."]}, "run_times": {"this_property": ["Our DFT code, r²SCAN single point, 2 runs (3 atoms): 3 s (196 k-points) and 5 s (700 k-points) on 4 vCPUs (AMD EPYC).", "Our DFT code, r²SCAN single point with band energies, 3 runs (3 atoms): from 4 s (320 k-points, bands at 4 k-points) to 6 s (196 k-points, bands at 119 k-points) on 4 vCPUs (AMD EPYC), summing to 15 s.", "Our DFT code, HSE06 single point with band energies (3 atoms, 288 k-points, bands at 4 k-points): 27 s on 16 vCPUs (AMD EPYC).", "Our DFT code, r²SCAN DFPT Γ-point phonons, permittivity and Born charges with their ground state (3 atoms, 288 k-points, 288-point k-mesh for the density and further k-points of its own for the field's response): 22 s on 4 vCPUs (AMD EPYC).", "pydefect, finite-size charge corrections, 13 runs: 3 s each on 4 vCPUs (AMD EPYC), summing to 39 s.", "Our DFT code, r²SCAN+rVV10 single point, 4 runs (54 atoms, 1 k-point): from 57 s (charged cell) to 2.4 min (spin-polarised) on 4 vCPUs (Intel Xeon), summing to 6.3 min.", "Our DFT code, r²SCAN+rVV10 single point with band energies (3 atoms, 320 k-points, bands at 4 k-points): 9 s on 4 vCPUs (Intel Xeon).", "Its runs, timed or not, include those on the perfect crystal, and any on an element, but not those behind its hull of competing phases."]}}